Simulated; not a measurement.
{"title": "On GaF₃(01-12) at its sixfold site, one Ga atom takes 3 Me₂amd in exchange for the surface's halide", "sort": "ligand exchange", "process": "A model of a step in thermal atomic layer etching. Materials and reagents are varied systematically, so this pair needn't be a known or workable etch.", "surface": "GaF₃(01-12) at its sixfold site. The reacting atom is one of the top Ga atoms, chosen for its bonds to F. It starts with 6 F as neighbours, of which 1 F is terminal.", "notation": "Each energy is that of its equation's right side less the left, so it's negative where energy is released. What isn't in square brackets is a gas. Me₂amd is N,N'-dimethylacetamidinate.", "series": [{"series": "On fluorides and fluorinated surfaces, a metal atom takes 3 Me₂amd in exchange for the surface's halide", "what_changes": "the surface", "here": "GaF₃(01-12) at its sixfold site"}, {"series": "On surfaces of GaF₃, a metal atom takes 3 Me₂amd in exchange for the surface's halide", "what_changes": "the face or the site", "here": "GaF₃(01-12) at its sixfold site"}, {"series": "On GaF₃(01-12) at its sixfold site, one Ga atom takes 3 of an anionic ligand in exchange for the surface's halide", "what_changes": "the ligand", "here": "Me₂amd"}, {"series": "On GaF₃(01-12) at its sixfold site, one Ga atom takes one Me₂amd after another", "what_changes": "their number", "here": 3}, {"series": "On fluorides and fluorinated surfaces, a metal atom takes as many Me₂amd as its valence", "what_changes": "the surface", "here": "GaF₃(01-12) at its sixfold site"}], "method": {"slab": "The slab was cut from the crystal, at r²SCAN+rVV10's lattice, as a stoichiometric and nonpolar one whose ending the learned potential PET-MAD chose. Both its sides were relaxed in r²SCAN+rVV10 before its lowest atoms were held. For this record DFT relaxed all but the 56 held atoms of the slab's 192 (Ga₄₈F₁₄₄), in a periodic cell of 14.21 by 14.21 Å at 86° (2.01 nm²) that is 30 Å high.", "dft": "Plane-wave PAW DFT in our DFT code, with a cutoff of 570 eV (around which the plane waves fade out), the Γ point alone, Gaussian smearing of 0.02 eV and a dipole correction. Each gas is one molecule in a box, at the same cutoff. Structures were converged on r²SCAN+rVV10's own forces, to 0.03 eV/Å unless a doubt says otherwise, by our optimiser, in which a learned potential only chooses the next point. Each energy is then a single point with a search for lower electronic states, magnetic ones included. The values in HSE06-D3(BJ), rev-vdW-DF2, RPBE and ωB97M-V are such single points on r²SCAN+rVV10's structures, and not those methods' own minima or saddles. RPBE has no dispersion term, so can put a state that dispersion binds, as it does a large adsorbed molecule, far too high.", "search": "Each changed surface was searched with the potential PET-MAD-S 1.6, learned from r²SCAN without spin, with D3(BJ) added, in 480 to 816 relaxations from random starts, short hot dynamics, ligands placed anew and hops of anions. Only forms in which every ligand is whole and bonded to the reacting atom, and no other metal atom has moved by over 1.6 Å, were counted. Those counts include a deeper search, from new starts and with more moves of anions, for the surface with 2 Me₂amd on its Ga atom and 2 F fewer, the surface with 3 Me₂amd on its Ga atom and 3 F fewer and the surface without its Ga atom and 3 F. The vacancy was also searched without the limit on moves. More starts were then made from these states' forms and their relatives' (with other ligands, or more or fewer, on this slab or a like one), and most were first relaxed and ranked with a second learned potential. Such a start led DFT to the given form of [the surface with 3 Me₂amd on its Ga atom and 3 F fewer]. This record's counts and times leave out that ranking, and the starts that weren't kept. Molecules' shapes and spins were searched with the learned potential OrbMol-v2. DFT relaxed the lowest one or few of each, and its own lowest is given. A lower form may exist.", "crystal": "The bulk crystal is GaF₃ in the space group R-3c, relaxed in r²SCAN+rVV10, with a 5×5×5 mesh of k-points."}, "known_errors": ["This sort missed our check against the temperatures at which chlorosilanes and TiCl₄ begin to etch fluoride powders, which tests only an order. Over 17 cases, the energy of an atom's whole removal from one flat face in r²SCAN+rVV10 put 28 of 38 like pairs (74%) in the measured order, where the mark was 75% and chance gives 50%. Those cases rest on seven slabs, and no other ligand or sort of surface was tested.", "A search with twice the effort and another seed led DFT to a form of one of the changed surfaces over 0.1 eV lower in 11 of 46 repeated cases (by up to 1.33 eV). Those repeats were made without any deeper search. On halides, slabs with 1.5 to 2.1 times the atoms changed 12 cases' energies by 0.076 eV on average (2.1% of their mean size), and by at most 0.22. VASP, on the same structures and where it found the same total moments, changed 26 cases' energies by 0.035 eV on average (1.3% of their mean size), and by at most 0.18. A finer k-mesh changed 24 cases' energies by 0.007 eV on average (0.2% of their mean size), and by at most 0.08.", "With two or more ligands on the atom, one search alone can miss a far lower form. ", "Molecules and crystals passed our check of the changes between like cases, against measured or tabulated enthalpies, which include the vibrations that these energies lack. r²SCAN+rVV10's mean errors, with their shares of the enthalpies' mean size, were 0.17 eV (5%) for 19 sublimations of halides, 0.10 eV (9%) for 13 gaseous dimers and adducts, 0.31 eV (33%) for 9 gas reactions that each exchange two to four F for Cl (half of it from InF₃ alone) and 0.33 eV (35%) for 4 reactions that form gaseous acetylacetonates. In the first two groups its values mostly lie above the enthalpies. On r²SCAN+rVV10's structures the four shares were 4, 8, 50 and 52% in HSE06-D3(BJ); 11, 10, 39 and 46% in rev-vdW-DF2; 43, 42, 41 and 53% in RPBE; 4, 5, 35 and 24% in ωB97M-V.", "Energies are electronic ones, extrapolated to no smearing, with no zero-point, thermal or entropy terms and no spin–orbit coupling. They hold for this slab and coverage, and the slab's size wasn't varied for this case.", "These are differences between minima. No barrier was calculated, nor any decomposition of the ligands, and each gas is the one written molecule, though some would condense or form larger ones."], "values": [{"quantity": "energy to take up the last ligand from its acid", "definition": "[the surface with 2 Me₂amd on its Ga atom and 2 F fewer] + H(Me₂amd) → [the surface with 3 Me₂amd on its Ga atom and 3 F fewer] + HF", "eV": {"r²SCAN+rVV10": 0.56, "HSE06-D3(BJ)": 0.47, "rev-vdW-DF2": 0.47, "RPBE": 1.52, "ωB97M-V": 0.47}, "agreement": "The 4 methods with dispersion agree on the sign, and span 0.09 eV, or 16% of r²SCAN+rVV10's value. RPBE, without dispersion, has the same sign as r²SCAN+rVV10."}, {"quantity": "energy for the atom to leave with its ligands", "definition": "[the surface with 3 Me₂amd on its Ga atom and 3 F fewer] → [the surface without its Ga atom and 3 F] + Ga(Me₂amd)₃", "eV": {"r²SCAN+rVV10": 5.34, "HSE06-D3(BJ)": 4.57, "rev-vdW-DF2": 4.25, "RPBE": -0.19, "ωB97M-V": 5.33}, "agreement": "The 4 methods with dispersion agree on the sign, and span 1.09 eV, or 20% of r²SCAN+rVV10's value. RPBE, without dispersion, has the opposite sign to r²SCAN+rVV10."}, {"quantity": "energy for the atom to leave as its plain halide", "definition": "[the starting surface] → [the surface without its Ga atom and 3 F] + GaF₃", "eV": {"r²SCAN+rVV10": 4.67, "HSE06-D3(BJ)": 4.11, "rev-vdW-DF2": 3.62, "RPBE": 2.06, "ωB97M-V": 4.39}, "agreement": "The 4 methods with dispersion agree on the sign, and span 1.05 eV, or 22% of r²SCAN+rVV10's value. RPBE, without dispersion, has the same sign as r²SCAN+rVV10."}, {"quantity": "energy of the whole removal from this site", "definition": "[the starting surface] + 3 H(Me₂amd) → [the surface without its Ga atom and 3 F] + Ga(Me₂amd)₃ + 3 HF", "eV": {"r²SCAN+rVV10": 4.74, "HSE06-D3(BJ)": 4.07, "rev-vdW-DF2": 3.73, "RPBE": 2.88, "ωB97M-V": 4.5}, "agreement": "The 4 methods with dispersion agree on the sign, and span 1.01 eV, or 21% of r²SCAN+rVV10's value. RPBE, without dispersion, has the same sign as r²SCAN+rVV10."}, {"quantity": "energy of the vacancy's healing", "definition": "[the surface without its Ga atom and 3 F] → [the surface without its Ga atom and 3 F, with its other metal atoms free to change sites]", "eV": {"r²SCAN+rVV10": -0.97, "HSE06-D3(BJ)": -0.92, "rev-vdW-DF2": -0.96, "RPBE": -1.15, "ωB97M-V": -0.94}, "agreement": "The 4 methods with dispersion agree on the sign, and span 0.05 eV, or 5% of r²SCAN+rVV10's value. RPBE, without dispersion, has the same sign as r²SCAN+rVV10."}, {"quantity": "energy of the whole removal from the bulk crystal", "definition": "[one Ga atom's share of the bulk crystal] + 3 H(Me₂amd) → Ga(Me₂amd)₃ + 3 HF", "eV": {"r²SCAN+rVV10": 3.0, "HSE06-D3(BJ)": 2.49, "rev-vdW-DF2": 2.32, "RPBE": 1.96, "ωB97M-V": 2.86}, "agreement": "The 4 methods with dispersion agree on the sign, and span 0.68 eV, or 23% of r²SCAN+rVV10's value. RPBE, without dispersion, has the same sign as r²SCAN+rVV10."}], "notes": ["In the search for the surface with 2 Me₂amd on its Ga atom and 2 F fewer, the learned potential met a form 1.68 eV below its own lowest, in which a ligand was no longer bonded to the reacting atom, and which DFT didn't calculate. That form was passed over, so the state may be metastable.", "In the search for the surface with 3 Me₂amd on its Ga atom and 3 F fewer, the learned potential met a form 1.49 eV below the given one, in which a ligand was no longer bonded to the reacting atom, and which DFT didn't calculate. That form was passed over, so the state may be metastable.", "With 3 Me₂amd, the Ga atom has moved 2.9 Å from its site, and is already partly removed.", "The energies of leaving and removal are to the vacancy at the atom's own site. Adding the energy of healing gives them once its neighbours have moved."], "states": {"about": "All of these are r²SCAN+rVV10's, unless a key names another method. An atom's number is its place in the cell, and a bonded neighbour is any atom within about 1.3 times the sum of the covalent radii. A slab's gap and edges are those of the whole thin slab at its k-points, surface states and underside included, so they aren't the material's own. Where a molecule has no bound empty level, its LUMO is a state of its box. The dipole is the whole cell's, and is positive where its positive end is on top. Numbers differ from state to state. Positions are those of the reacting atom, its ligands and their bonded neighbours, or of the atoms around a vacancy, with the vacuum along +z.", "each": [{"state": "the starting surface", "formula": "Ga₄₈F₁₄₄", "bonded_neighbours_Å": {"Ga46": "F182 1.74, F141 1.92, F149 1.94, F171 1.94, F168 1.96, F128 1.96"}, "bonds_that_tie_it_to_the_surface_Å": {"Ga46": [1.92, 1.94, 1.94, 1.96, 1.96]}, "bader_charges_e": {"Ga46": 2.22}, "gap_eV": {"r²SCAN+rVV10": 4.49, "HSE06-D3(BJ)": 6.03}, "band_edges_from_the_vacuum_eV": {"r²SCAN+rVV10": {"highest_filled": -10.25, "lowest_empty": -5.76}, "HSE06-D3(BJ)": {"highest_filled": -11.43, "lowest_empty": -5.4}}, "dipole_e_Å": 0.0, "positions_Å": "Ga46 4.77 7.76 15.10; F128 5.06 7.21 13.24; F141 6.63 7.32 15.37; F149 4.32 5.91 15.44; F168 5.35 9.52 14.47; F171 2.97 8.10 14.45; F182 4.41 8.32 16.70"}, {"state": "the surface with 2 Me₂amd on its Ga atom and 2 F fewer", "formula": "Ga₄₈C₈H₁₈N₄F₁₄₂", "other_starts_relaxed_by_dft_lie_higher_by_eV": [0.13, 0.25, 0.33, 0.37], "bonded_neighbours_Å": {"Ga46": "F167 1.87, F141 1.95, F170 2.11, F128 2.15, N206 1.99, N191 2.01"}, "bonds_that_tie_it_to_the_surface_Å": {"Ga46": [1.87, 1.95, 2.11, 2.15]}, "ligands'_bonds_to_metal_atoms_Å": ["Me₂amd: N191–Ga46 2.01, N195–Ga42 1.93", "Me₂amd: N206–Ga46 1.99, N210–Ga34 1.89"], "rise_from_its_starting_place_Å": 0.27, "bader_charges_e": {"Ga46": 2.04, "N191": -1.3, "N195": -1.32, "N206": -1.3, "N210": -1.32, "sum over the ligands": -0.77}, "gap_eV": {"r²SCAN+rVV10": 2.12, "HSE06-D3(BJ)": 3.12}, "dipole_e_Å": 2.09}, {"state": "the surface with 3 Me₂amd on its Ga atom and 3 F fewer", "formula": "Ga₄₈C₁₂H₂₇N₆F₁₄₁", "other_starts_relaxed_by_dft_lie_higher_by_eV": [0.49, 0.49, 0.53, 0.68, 0.68, 0.82, 1.48], "bonded_neighbours_Å": {"Ga46": "N224 1.97, N205 2.01, N190 2.03, N194 2.10, F167 2.00, F139 2.19, C192 2.48"}, "bonds_that_tie_it_to_the_surface_Å": {"Ga46": [2.0, 2.19]}, "ligands'_bonds_to_metal_atoms_Å": ["Me₂amd: N190–Ga46 2.03, N194–Ga42 2.08, N194–Ga46 2.10", "Me₂amd: N205–Ga31 2.07, N205–Ga46 2.01, N209–Ga31 2.08", "Me₂amd: N220–Ga30 1.96, N224–Ga46 1.97"], "rise_from_its_starting_place_Å": 1.71, "bader_charges_e": {"Ga46": 1.87, "N190": -1.34, "N194": -1.28, "N205": -1.28, "N209": -1.33, "N220": -1.29, "N224": -1.31, "sum over the ligands": -1.14}, "gap_eV": {"r²SCAN+rVV10": 3.19, "HSE06-D3(BJ)": 4.2}, "band_edges_from_the_vacuum_eV": {"r²SCAN+rVV10": {"highest_filled": -6.07, "lowest_empty": -2.89}, "HSE06-D3(BJ)": {"highest_filled": -6.69, "lowest_empty": -2.49}}, "dipole_e_Å": 3.21, "positions_Å": "Ga30 8.61 11.40 15.11; Ga31 8.35 7.64 15.03; Ga42 4.96 11.40 14.99; Ga46 6.39 9.48 16.81; F139 8.11 9.61 15.46; F167 5.57 9.65 15.00; N190 4.66 9.37 17.85; C191 3.71 8.46 18.49; C192 4.42 10.64 17.77; C193 3.29 11.33 18.44; N194 5.38 11.31 17.02; C195 5.80 12.58 17.64; H196 2.71 8.59 18.09; H197 3.71 8.62 19.57; H198 4.00 7.43 18.28; H199 3.07 12.28 17.96; H200 3.54 11.51 19.49; H201 2.39 10.72 18.40; H202 4.96 13.25 17.79; H203 6.51 13.08 16.99; H204 6.29 12.38 18.60; N205 6.68 7.57 16.26; C206 5.35 7.01 15.92; C207 7.45 6.92 17.25; C208 6.79 6.22 18.38; N209 8.70 7.04 16.99; C210 9.74 6.48 17.84; H211 5.46 6.39 15.04; H212 4.66 7.80 15.67; H213 4.96 6.42 16.74; H214 6.34 5.31 17.99; H215 7.51 5.95 19.15; H216 6.00 6.84 18.81; H217 10.64 7.08 17.74; H218 9.94 5.46 17.53; H219 9.43 6.47 18.89; N220 8.67 11.83 17.02; C221 9.27 13.14 17.32; C222 8.64 10.97 18.04; C223 9.63 11.15 19.17; N224 7.78 9.95 18.12; C225 7.74 9.19 19.37; H226 10.29 13.25 16.95; H227 9.25 13.36 18.38; H228 8.64 13.92 16.87; H229 9.19 11.66 20.03; H230 9.97 10.17 19.51; H231 10.49 11.71 18.84; H232 6.80 8.65 19.41; H233 7.77 9.85 20.24; H234 8.56 8.47 19.45"}, {"state": "H(Me₂amd)", "formula": "C₄H₁₀N₂", "other_starts_relaxed_by_dft_lie_higher_by_eV": [0.05], "bonded_neighbours_Å": {"H1": "N2 1.00"}, "bader_charges_e": {"H1": 0.39, "N6": -1.24}}, {"state": "HF", "formula": "HF", "bonded_neighbours_Å": {"H1": "F2 0.92"}, "bader_charges_e": {"H1": 0.72, "F2": -0.72}}, {"state": "the surface without its Ga atom and 3 F", "formula": "Ga₄₇F₁₄₁", "other_starts_relaxed_by_dft_lie_higher_by_eV": [0.04, 0.28, 0.29, 0.38], "bonded_neighbours_Å": {"F178": "Ga34 1.86, Ga44 2.02", "F165": "Ga42 1.74", "F140": "Ga31 1.74", "F127": "Ga25 1.88, Ga34 1.93", "Ga34": "F147 1.80, F148 1.85, F178 1.86, F127 1.93, F170 1.94", "Ga44": "F168 1.84, F95 1.85, F171 1.87, F169 1.95, F178 2.02, F179 2.05", "Ga35": "F177 1.73, F162 1.84, F142 1.87, F149 1.89, F143 1.94"}, "gap_eV": {"r²SCAN+rVV10": 4.25, "HSE06-D3(BJ)": 5.78}, "dipole_e_Å": 0.52, "positions_Å": "Ga34 4.30 5.63 14.39; Ga35 4.36 0.48 15.04; Ga44 1.24 7.34 14.86; F127 5.02 6.93 13.16; F140 6.70 7.30 15.70; F165 5.46 9.54 14.65; F178 3.23 7.01 15.01"}, {"state": "Ga(Me₂amd)₃", "formula": "GaC₁₂H₂₇N₆", "other_starts_relaxed_by_dft_lie_higher_by_eV": [0.13], "bonded_neighbours_Å": {"Ga1": "N17 2.06, N6 2.06, N36 2.06, N32 2.06, N21 2.06, N2 2.06, C19 2.49, C34 2.49, C4 2.49"}, "bader_charges_e": {"Ga1": 1.86, "N2": -1.32, "N6": -1.32, "N17": -1.32, "N21": -1.32, "N32": -1.32, "N36": -1.32}, "homo_lumo_gap_eV": {"r²SCAN+rVV10": 4.08, "HSE06-D3(BJ)": 4.32}, "positions_Å": "Ga1 10.18 9.94 10.07; N2 9.35 9.02 8.43; C3 8.11 8.86 7.71; C4 10.43 8.28 8.24; C5 10.60 7.27 7.14; N6 11.35 8.53 9.15; C7 12.68 7.99 9.09; H8 7.38 9.55 8.12; H9 7.69 7.85 7.81; H10 8.20 9.08 6.64; H11 10.80 6.28 7.56; H12 11.47 7.54 6.53; H13 9.73 7.21 6.50; H14 12.70 6.89 9.10; H15 13.24 8.31 8.20; H16 13.24 8.33 9.96; N17 11.61 10.96 11.13; C18 12.26 11.06 12.41; C19 11.70 11.90 10.20; C20 12.62 13.07 10.30; N21 10.88 11.66 9.19; C22 10.87 12.40 7.96; H23 12.05 10.15 12.98; H24 11.92 11.91 13.00; H25 13.36 11.14 12.32; H26 12.54 13.73 9.44; H27 13.66 12.73 10.38; H28 12.40 13.64 11.21; H29 10.56 13.44 8.09; H30 11.84 12.39 7.44; H31 10.15 11.93 7.28; N32 9.38 8.78 11.58; C33 9.48 7.49 12.20; C34 8.39 9.64 11.78; C35 7.31 9.48 12.80; N36 8.46 10.67 10.95; C37 7.62 11.82 11.05; H38 10.35 6.98 11.79; H39 8.61 6.85 12.01; H40 9.61 7.55 13.29; H41 7.33 10.33 13.49; H42 6.32 9.50 12.32; H43 7.41 8.56 13.37; H44 7.74 12.36 12.01; H45 6.55 11.58 10.95; H46 7.87 12.52 10.25"}, {"state": "GaF₃", "formula": "GaF₃", "bonded_neighbours_Å": {"Ga1": "F4 1.72, F2 1.72, F3 1.72"}, "bader_charges_e": {"Ga1": 2.07, "F4": -0.69}}, {"state": "the surface without its Ga atom and 3 F, with its other metal atoms free to change sites", "formula": "Ga₄₇F₁₄₁", "other_starts_relaxed_by_dft_lie_higher_by_eV": [0.09, 0.1, 0.11, 0.23], "bonded_neighbours_Å": {"F168": "Ga31 1.72", "Ga31": "F168 1.72, F139 1.84, F138 1.90, F165 1.91, F127 2.01", "F165": "Ga42 1.85, Ga31 1.91", "F127": "Ga25 1.86, Ga31 2.01", "Ga34": "F140 1.72, F149 1.84, F147 1.87, F146 1.92, F171 1.93", "Ga36": "F177 1.76, F146 1.85, F89 1.87, F101 1.88, F104 1.91", "Ga44": "F95 1.85, F170 1.86, F169 1.89, F172 1.95, F97 1.98, F96 1.99", "Ga15": "F174 1.71, F179 1.89, F137 1.90, F99 1.91, F95 1.92"}, "gap_eV": {"r²SCAN+rVV10": 4.44, "HSE06-D3(BJ)": 5.98}, "dipole_e_Å": 0.3}]}, "run_times": ["r²SCAN+rVV10 relaxation in our DFT code, with the learned potential PET-MAD choosing the steps, 24 runs (188 to 234 atoms): 59 to 524 s each on 16 vCPUs (AMD EPYC, AMD EPYC 9755, Intel Xeon).", "r²SCAN+rVV10 single point in our DFT code, with a search for lower electronic states, 24 runs (188 to 234 atoms): 106 to 668 s each on 16 vCPUs (AMD EPYC, AMD EPYC 9755, Intel Xeon, Intel Xeon 6975P-C).", "search for low forms with the learned potential PET-MAD and D3(BJ), 10 runs (188 to 234 atoms): 2,120 to 10,772 s each on 16 vCPUs (AMD EPYC, Intel Xeon).", "rev-vdW-DF2 single point in our DFT code, with a search for lower electronic states, 5 runs (188 to 234 atoms): 71 to 254 s each on 16 vCPUs (AMD EPYC, AMD EPYC 9755, Intel Xeon).", "RPBE single point in our DFT code, with a search for lower electronic states, 5 runs (188 to 234 atoms): 50 to 232 s each on 16 vCPUs (AMD EPYC, AMD EPYC 9755, Intel Xeon).", "HSE06-D3(BJ) single point in our DFT code, with a search for lower electronic states (192 atoms): 21 s on one H200.", "ωB97M-V single point in our DFT code, with a search for lower electronic states (192 atoms): 58 s on one H200.", "HSE06-D3(BJ) single point in our DFT code, with a search for lower electronic states, 2 runs (220 to 234 atoms): 27 to 28 s each on one H100.", "ωB97M-V single point in our DFT code, with a search for lower electronic states, 4 runs (188 to 234 atoms): 56 to 84 s each on one H100.", "search for a molecule's low forms with the learned potential OrbMol-v2, 4 runs (2 to 46 atoms): 16 to 519 s each on 8 vCPUs (AMD EPYC).", "r²SCAN+rVV10 relaxation of a molecule in our DFT code, with the learned potential OrbMol-v2 choosing the steps, 6 runs (2 to 46 atoms): 12 to 159 s each on 16 vCPUs (AMD EPYC, Intel Xeon).", "r²SCAN+rVV10 single point of a molecule in our DFT code, with a search for lower electronic states, 4 runs (2 to 16 atoms): 29 to 47 s each on 8 vCPUs (AMD EPYC).", "rev-vdW-DF2 single point of a molecule in our DFT code, with a search for lower electronic states, 3 runs (2 to 16 atoms): 18 to 47 s each on 8 vCPUs (AMD EPYC).", "RPBE single point of a molecule in our DFT code, with a search for lower electronic states, 3 runs (2 to 16 atoms): 9 to 29 s each on 8 vCPUs (AMD EPYC).", "HSE06-D3(BJ) single point of a molecule in our DFT code, with a search for lower electronic states, 2 runs (16 to 46 atoms): 27 to 387 s each on 16 vCPUs (AMD EPYC, Intel Xeon).", "ωB97M-V single point of a molecule in our DFT code, with a search for lower electronic states (16 atoms): 129 s on 16 vCPUs (AMD EPYC).", "HSE06-D3(BJ) single point of a molecule in our DFT code, with a search for lower electronic states, 2 runs (2 to 4 atoms): 19 to 23 s each on 8 vCPUs (AMD EPYC).", "ωB97M-V single point of a molecule in our DFT code, with a search for lower electronic states, 2 runs (2 to 4 atoms): 61 to 66 s each on 8 vCPUs (AMD EPYC).", "HSE06-D3(BJ) single point in our DFT code, with a search for lower electronic states, 2 runs (188 atoms): 686 to 738 s each on 16 vCPUs (AMD EPYC, Intel Xeon).", "a run of our DFT code that needed more memory, 3 runs (46 to 188 atoms): 143 to 1,726 s each on 16 vCPUs (AMD EPYC, Intel Xeon).", "r²SCAN+rVV10 single point of a molecule in our DFT code, with a search for lower electronic states, 2 runs (46 atoms): 120 to 147 s each on 16 vCPUs (AMD EPYC, Intel Xeon).", "rev-vdW-DF2 single point of a molecule in our DFT code, with a search for lower electronic states (46 atoms): 56 s on 16 vCPUs (AMD EPYC).", "RPBE single point of a molecule in our DFT code, with a search for lower electronic states (46 atoms): 41 s on 16 vCPUs (Intel Xeon).", "ωB97M-V single point of a molecule in our DFT code, with a search for lower electronic states (46 atoms): 381 s on 32 vCPUs (Intel Xeon).", "r²SCAN+rVV10 single point of the bulk crystal in our DFT code, with a search for lower electronic states (8 atoms): 5 s on 16 vCPUs (AMD EPYC).", "rev-vdW-DF2 single point of the bulk crystal in our DFT code, with a search for lower electronic states (8 atoms): 5 s on 16 vCPUs (AMD EPYC).", "RPBE single point of the bulk crystal in our DFT code, with a search for lower electronic states (8 atoms): 4 s on 16 vCPUs (AMD EPYC).", "HSE06-D3(BJ) single point of the bulk crystal in our DFT code, with a search for lower electronic states (8 atoms): 56 s on 16 vCPUs (AMD EPYC).", "ωB97M-V single point of the bulk crystal in our DFT code, with a search for lower electronic states (8 atoms): 18 s on one H200."]}